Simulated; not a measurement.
{"formula": "LaGaOSe2", "space_group": "Pca2_1", "property": "Seebeck coefficient against doping and temperature", "of": {"carriers": "electrons"}, "method": {"name": "Boltzmann equation at a constant relaxation time, on HSE06's bands with spin–orbit coupling, as our own script fitted them to its levels and r²SCAN's", "program": "The DFT code and BoltzTraP2 26.3.1", "known_error": "In our only tests with gaps over 1 eV in r²SCAN, on three oxides and TiCoSb, whose gaps reach 2.2 eV, it fell short of all 14 measured coefficients, typically by a third. Our checks add no k-points between the lines that a note describes, so a value can occasionally be off by several times what they show, above all where many bands cross near an edge, as in a supercell."}, "notes": ["Each mass is that of one parabolic band with as many electrons and the same conductivity or Seebeck coefficient.", "While one sign of carrier conducts, the coefficient depends on how the relaxation time changes with energy, and not on its length. The second set of values has scattering in proportion to the density of states, which in doped crystals missed measurements by more, nearly always falling short, and sometimes had the wrong sign.", "Doping only moves the Fermi level in the static crystal's bands, which is crude at 10²¹ per cm³. Phonon drag and polarons are left out, and whether the crystal can be so doped or so heated isn't calculated.", "The remaining notes are on the crystal's structure and ground state.", "The gap in r²SCAN is typically 20 to 30% too narrow, by our tests."], "caution": "Some of these results are doubtful; see the notes after them.", "values": {"net_doping_per_cm3": [1e+18, 1e+19, 1e+20, 1e+21], "seebeck_coefficient_microvolt_per_K": {"300 K": [-505, -309, -132, -26], "600 K": [-590, -392, -200, -62], "900 K": [-641, -443, -249, -100]}, "seebeck_coefficient_with_scattering_by_density_of_states_microvolt_per_K": {"300 K": [-451, -256, -94, -7], "600 K": [-545, -348, -162, -24], "900 K": [-595, -397, -205, -44]}, "seebeck_coefficient_by_axis_microvolt_per_K": {"a": {"300 K": [-512, -316, -139, -27], "600 K": [-598, -400, -208, -62], "900 K": [-648, -450, -255, -98]}, "b": {"300 K": [-458, -260, -63, -51], "600 K": [-517, -318, -121, -182], "900 K": [-596, -399, -217, -258]}, "c": {"300 K": [-509, -314, -136, -24], "600 K": [-592, -395, -202, -56], "900 K": [-640, -442, -247, -89]}}, "conductivity_over_relaxation_time_1e18_per_ohm_m_s": {"300 K": [0.024, 0.24, 2.1, 13], "600 K": [0.02, 0.2, 1.9, 13], "900 K": [0.017, 0.17, 1.7, 13]}, "conductivity_over_relaxation_time_by_axis_1e18_per_ohm_m_s": {"a": {"300 K": [0.031, 0.3, 2.8, 20], "600 K": [0.027, 0.27, 2.6, 20], "900 K": [0.024, 0.24, 2.4, 19]}, "b": {"300 K": [0.0084, 0.08, 0.52, 0.5], "600 K": [0.0042, 0.041, 0.3, 0.83], "900 K": [0.0027, 0.027, 0.22, 1.6]}, "c": {"300 K": [0.033, 0.33, 3.1, 19], "600 K": [0.029, 0.29, 2.7, 19], "900 K": [0.025, 0.25, 2.4, 18]}}, "fermi_level_above_the_conduction_band_bottom_eV": {"300 K": [-0.09, -0.03, 0.05, 0.29], "600 K": [-0.24, -0.11, 0.02, 0.28], "900 K": [-0.4, -0.22, -0.03, 0.26]}, "conductivity_mass_in_electron_masses": {"300 K": [1.2, 1.2, 1.3, 2.1], "600 K": [1.4, 1.4, 1.5, 2.2], "900 K": [1.6, 1.6, 1.7, 2.2]}, "seebeck_mass_in_electron_masses": {"300 K": [1.1, 1.1, 1.1, 0.85], "600 K": [1.1, 1.1, 1.0, 1.1], "900 K": [1.0, 1.0, 1.0, 1.2]}, "highest_power_factor_over_relaxation_time_1e10_W_per_m_K2_s": {"300 K": 3.8, "600 K": 7.8, "900 K": 13}, "doping_at_that_power_factor_per_cm3": {"300 K": 7e+19, "600 K": 2e+20, "900 K": 1e+21}, "seebeck_coefficient_at_that_power_factor_microvolt_per_K": {"300 K": -153, "600 K": -165, "900 K": -100}, "gap_of_these_bands_eV": 2.46}, "structure": {"cell": {"a": 6, "b": 12.294, "c": 5.978}, "sites": [["La", "4a", 0.0025, 0.0953, 0], ["Ga", "4a", 0.0787, 0.3985, 0.4099], ["O", "4a", 0.2507, 0.9986, 0.7469], ["Se", "4a", 0.0068, 0.7795, 1.0021], ["Se", "4a", 0.0279, 0.4155, 1.0062]], "relaxed_in": "r²SCAN", "starting_structure": "a calculated one from the Materials Project"}, "ground_state": {"method": "r²SCAN", "program": "dft", "energy_above_hull_meV_per_atom": 0, "magnetic_order": "none"}, "notes_on_the_results": {"notes": ["The bands are r²SCAN's, corrected by a fit to HSE06's own levels at 35 k-points. Near the edges the fit misses a point that is left out of it by about 5 meV, on average.", "The bands have a gap of 2.46 eV, against a gap of 1.94 eV in r²SCAN with spin–orbit coupling. HSE06 places f bands only roughly, so these results would be unreliable if the narrow f bands of La lay near a band edge, which this calculation doesn't tell.", "The sums count the calculated bands' states within 1.2 eV of the band edges, with BoltzTraP2's limit on the Fermi function's argument (fd._FD_XMAX) set to 60. For the second set, our script finds the mean squared velocity at each energy in bins of 0.005 meV, on up to eight randomly shifted k-meshes.", "BoltzTraP2 interpolated the bands from 279 k-points that symmetry leaves distinct, and misses further points near the edges by about 1 meV. The crystal's lattice planes lie up to 12.3 Å apart, so each k-point near a band edge was put on a line of 16 across the zone, at right angles to those planes. As a check, the sums were repeated with lines of half as many, and with a Fourier series that is smoother from one line to the next, each time with other random shifts. That changes the given tables of Seebeck coefficients and conductivities by 1% or less, with a coefficient's size taken as at least 86 μV/K and at most 500.", "The values without an axis are for grains of all orientations side by side. It can conduct under 5% as well along b as it does at best, so the coefficient there is of little use.", "The highest power factor is sought among the dopings of 10¹⁷ to 10²¹ per cm³ that give the coefficient the carriers' own sign, and leave the Fermi level within 0.5 eV of the gap. At 900 K it is still rising at one of those limits."]}, "run_times": {"this_property": ["r²SCAN+SOC single point with band energies, 4 runs (20 atoms, 24 k-points): from 35 s (bands at 5 k-points) to 94 s (bands at 51 k-points) on 16 vCPUs (AMD EPYC), summing to 4.1 min.", "Gaussian-process model of a hybrid's correction to the bands, 3 runs: 1 to 2 s each on 4 vCPUs (Intel Xeon), summing to 4 s.", "HSE06+SOC single point with band energies, 5 runs (20 atoms, 8 k-points, bands at 6 k-points, light settings): 2.3 to 3.4 min each on 32 vCPUs (AMD EPYC), summing to 15 min.", "r²SCAN+SOC single point with band energies, 4 runs (20 atoms, 24 k-points): from 2.8 min to 6.1 min (both of those: bands at 57 k-points) on 16 vCPUs (Intel Xeon), summing to 15 min.", "BoltzTraP2, band interpolation and Boltzmann transport, 3 runs (20 atoms, 24 bands): from 20 s (154 irreducible k-points) to 26 s (279 irreducible k-points) on 4 vCPUs (AMD EPYC), summing to 69 s.", "Together these used 13 vCPU-hours."]}}